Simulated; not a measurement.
{"formula": "Ca2PN3", "space_group": "Cmce", "property": "spin–orbit splittings at the band edges", "method": {"name": "r²SCAN with spin–orbit coupling", "program": "dft", "known_error": "In our tests on 11 semiconductors with no atom heavier than tellurium, r²SCAN's split-off energies were typically 5% under the measured ones (in Carrier and Wei, arXiv:cond-mat/0403409), while its gaps are usually too narrow, and its spin splittings have had only one test against measurement (Sakano et al., arXiv:1205.3005)."}, "notes": ["The bands, and so the gap, were made self-consistent with spin–orbit coupling, with no atom moved.", "The crystal has an inversion, which with time reversal keeps every level twofold, so no band's spins are split.", "Coordinates of k are in the reciprocal axes of the conventional cell.", "The remaining notes are on the crystal's structure and ground state.", "The gap in r²SCAN is typically 20 to 30% too narrow, by our tests."], "structure": {"cell": {"a": 5.188, "b": 10.301, "c": 11.25}, "sites": [["Ca", "8f", 0, 0.0524, 0.1424], ["Ca", "8f", 0, 0.1377, 0.5741], ["P", "8f", 0, 0.2445, 0.3349], ["N", "8e", 0.25, 0.2887, 0.25], ["N", "8f", 0, 0.0888, 0.3597], ["N", "8f", 0, 0.1603, 0.9496]], "relaxed_in": "r²SCAN", "starting_structure": "a calculated one from the Materials Project"}, "values": {"r²SCAN_gap_without_the_coupling_eV": 3.09, "r²SCAN_gap_with_the_coupling_eV": 3.09, "valence_top_at": "near k = (0, 0.27, 0)", "conduction_bottom_at": "zone-boundary point k = (0, 1, 0)", "valence_spin_splitting_meV": 0, "valence_spin_splitting_coefficient_α_eV_Å": 0, "conduction_spin_splitting_meV": 0, "conduction_spin_splitting_coefficient_α_eV_Å": 0}, "ground_state": {"method": "r²SCAN", "program": "dft", "energy_above_hull_meV_per_atom": 0, "magnetic_order": "none"}, "notes_on_the_results": {"notes": ["Without the coupling, the conduction edge at the zone-boundary point k = (0, 1, 0) has three levels within 225 meV. With it, the second pair of levels there lies 216 meV higher than the first, and the third 225 meV higher. The closest fit to one threefold level has a split-off energy of 1.1 meV. That doesn't count as a value, since unrelated levels can fit so small an energy by chance.", "Without the coupling, the valence edge isn't a threefold level that lies clear of the other bands, so it gets no split-off energy."]}, "run_times": {"this_property": ["r²SCAN+SOC single point with band energies (24 atoms, 30 k-points, with a search for the band edges): 8.8 min on 16 vCPUs (AMD EPYC)."]}}